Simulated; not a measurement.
{"formula": "RbMoF4", "space_group": "P2_1/c", "property": "relaxed structure and formation energy", "method": {"name": "r²SCAN+U (U = 2.7 eV on Mo)", "program": "dft", "known_error": "On oxides and halides with a U in our tests, it missed measured formation enthalpies by 0.03 eV per atom and volumes by 1% on average. Its competing phases and elements may have used any of our builds. Put on one zero, their energies agreed within 0.13 meV per atom in nine of ten, but about one magnetic run in fifty ended in another state."}, "notes": ["The hull is built from a list of measured and predicted phases of these elements, in the same method. Most of those were relaxed by a learned potential and then loosely by DFT, which in a few left the potential's cell as it was.", "The energies of the metals with a U, and of O₂, F₂ and Cl₂, each have a shift that is fitted to measured formation enthalpies.", "In our tests on fluorides of Cr and Co, the method favoured the metal's higher valence by about 0.2 eV per metal atom, which bears on the energy above the hull.", "A label such as F1 counts that element's sites, in the structure's order.", "The formation energy is relative to bcc Rb, Mo's fitted energy and F₂'s fitted energy.", "Our list of phases has no other structure of this formula, so none was compared.", "The gap in r²SCAN+U may be too narrow, but a U on Mo or W can also open a gap in a crystal that is really a metal.", "r²SCAN+U can choose the wrong magnetic order, or give one to a crystal that really has none."], "structure": {"cell": {"a": 6.652, "b": 5.683, "c": 5.264, "beta": 87.56}, "sites": [["Rb", "2a", 0, 0, 0], ["Mo", "2d", 0.5, 0, 0.5], ["F", "4e", 0.2035, 0.077, 0.4802], ["F", "4e", 0.4244, 0.6779, 0.3368]], "relaxed_in": "r²SCAN+U (U = 2.7 eV on Mo)", "before_relaxation": {"source": "a calculated one from the Alexandria database", "space_group": "P2_1/c", "cell": {"a": 6.758, "b": 5.748, "c": 5.55, "beta": 90.75}, "sites": [["Rb", "2a", 0, 0, 0], ["Mo", "2d", 0.5, 0, 0.5], ["F", "4e", 0.2038, 0.0822, 0.4601], ["F", "4e", 0.4254, 0.6847, 0.3179]]}}, "values": {"formation_energy_eV_per_atom": -2.915, "energy_above_hull_meV_per_atom": 1, "band_gap_eV": 3.93, "gap_is_direct": false, "least_direct_gap_eV": 3.96, "density_g_per_cm3": 4.3, "volume_Å3_per_atom": 16.57, "magnetic_order": "antiferromagnetic", "kind_of_order_is_decided_in_this_method": true, "net_moment_μB_per_formula_unit": 0.0, "dimensions_of_bonding": 3, "is_polar": false, "nearest_neighbours_Å": {"Mo–F": 2.03, "Rb–F": 2.76}, "neighbours": {"Rb": "8 F at 2.76 to 3.09 Å [2 more F at 3.55 Å]", "Mo": "6 F (2 at 2.03, 2 at 2.08 and 2 at 2.09 Å) [MoF₆ octahedron, angles 83 to 97°]", "F1": "1 Mo at 2.03 Å and 3 Rb (1 at 2.76, 1 at 2.95 and 1 at 3.03 Å)", "F2": "2 Mo at 2.08 and 2.09 Å (136° apart) and 1 Rb at 3.09 Å"}, "shortest_distances_of_other_pairs_Å": {"Rb–Rb": 3.87, "Mo–Mo": 3.87}, "lowest_mixture_of_other_formulas": [{"formula": "Rb2MoF5", "space_group": "Pnma", "share_of_atoms": 0.667, "formation_energy_eV_per_atom": -2.977, "structure_is_from": "Alexandria"}, {"formula": "MoF3", "space_group": "R-3c", "share_of_atoms": 0.333, "formation_energy_eV_per_atom": -2.795, "structure_is_from": "the Materials Project"}], "energy_above_that_mixture_meV_per_atom": 1}, "notes_on_the_results": {"notes": ["DFT reaches this structure both by itself and after a learned potential has taken the relaxation's first steps. No distortion of lower symmetry was looked for, except any that an order of spins or orbitals brings, so the crystal may be unstable against one.", "Through its 6 F, Mo shares corners with 4 Mo (Mo–F–Mo 136°). That count leaves out Rb.", "Occupations of the d shells' natural orbitals, out of 1 for each spin, with U = 2.7 eV on Mo: Mo, majority 0.98 × 3, 0.24, 0.20 and minority 0.22, 0.18, 0.10 × 2, 0.07.", "The band gap is indirect, from the zone-boundary point k = (0.5, 0, 0.5) to Γ. The least direct gap lies at the zone-boundary point k = (0.5, 0, 0). Here k is in the reciprocal axes of the conventional cell."]}, "run_times": {"relaxation_and_ground_state": ["The learned potential PET-MAD, first guess at the structure, which DFT may not use (12 atoms): 13 s on 4 vCPUs (AMD EPYC).", "r²SCAN+U single point, 14 runs (spin-polarised): from 11 s (12 atoms, 36 k-points, light settings) to 31 s (24 atoms, 18 k-points, light settings) on 4 vCPUs (Intel Xeon), summing to 4.6 min.", "r²SCAN+U single point, 4 runs (spin-polarised): from 8 s (24 atoms, 16 k-points, light settings) to 17 s (12 atoms, 200 k-points) on 16 vCPUs (Intel Xeon), summing to 45 s.", "r²SCAN+U relaxation, 3 runs (12 atoms, spin-polarised): from 7 s (36 k-points, 2 steps) to 13 s (48 k-points, 6 steps) on 16 vCPUs (Intel Xeon), summing to 31 s.", "r²SCAN+U single point (12 atoms, 36 k-points, light settings): 10 s on 4 vCPUs (Intel Xeon).", "r²SCAN+U single point with band energies, 2 runs (12 atoms, 200 k-points, spin-polarised): 20 s (bands at 21 k-points) and 38 s (bands at 133 k-points) on 16 vCPUs (Intel Xeon).", "Together these used 56 vCPU-minutes."]}}